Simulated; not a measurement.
{"formula": "Na3PaSn2Te6", "space_group": "C2/m", "property": "Mössbauer parameters", "of": {"nucleus": "119Sn"}, "method": {"name": "r²SCAN+rVV10", "program": "dft", "known_error": "In our tests its isomer shifts missed 27 measured ones by 0.12 mm/s on average, and its splittings were typically a quarter off, and too large for tin(II)."}, "notes": ["The parameters are for atoms at rest. Velocities are for the γ ray of 23.87 keV. The splitting has the sign of eQVzz, for the excited level's tabulated quadrupole moment Q of −132 mb (Stone, IAEA, INDC(NDS)-0833, 2021).", "The isomer shift is against CaSnO₃ or SnO₂, from the density at the nucleus by a straight line that is fitted to the measured shifts of 27 sites. How well it ranks similar crystals hasn't been tested.", "Spin–orbit coupling is left out, which can move the gradients at and beside Pa, Sn and Te. In our tests it moved some heavy elements' by next to nothing, and Bi's in Bi₂Se₃ by over half.", "The remaining notes are on the crystal's structure and ground state.", "Few compounds of Pa have been made, so a missing competing phase is likelier than usual.", "Without spin–orbit coupling, a narrow gap in r²SCAN+rVV10 of a compound of Sb, Te, Hg or Tl can be too wide as well as too narrow.", "With spin–orbit coupling a gap in r²SCAN+rVV10 is usually too narrow, so it needn't be nearer the real one than the gap without."], "structure": {"cell": {"a": 7.821, "b": 13.558, "c": 7.687, "beta": 109.9}, "sites": [["Na", "2a", 0, 0, 0], ["Na", "4g", 0, 0.3266, 0], ["Pa", "2d", 0, 0.5, 0.5], ["Sn", "4h", 0, 0.1652, 0.5], ["Te", "4i", 0.2594, 0, 0.7343], ["Te", "8j", 0.2376, 0.3402, 0.7341]], "relaxed_in": "r²SCAN+rVV10", "starting_structure": "a calculated one from the Alexandria database"}, "values": {"sites": {"Sn": {"isomer_shift_mm_per_s": 3.66, "quadrupole_splitting_mm_per_s": 0.1, "Vzz_1e21_V_per_m2": -1.24, "asymmetry": 0.17, "Vzz_axis": "at 56° to its shortest bond (to Te)"}}}, "ground_state": {"method": "r²SCAN+rVV10", "program": "dft", "energy_above_hull_meV_per_atom": 0, "magnetic_order": "none"}, "notes_on_the_results": {"notes": ["By Löwdin's projections, Sn's valence shell holds 1.91 s and 1.86 p electrons, of which the p orbital along the axis of Vzz holds 0.64 electrons, and the two across it 0.61 each on average. These counts move charge from anions to cations, so they compare only between sites with like neighbours, and to about 0.03 electron. In our tests an imbalance of under 0.2 electron followed the gradient poorly. In a few test crystals an s electron was worth about +3.6 mm/s of shift, and a p electron −0.4."]}, "run_times": {"this_property": ["r²SCAN+rVV10 single point with electric field gradients (12 atoms, 5×5×5 k-mesh): 38 s on 16 vCPUs (Intel Xeon).", "r²SCAN+rVV10 single point (12 atoms, 5×5×5 k-mesh): 15 s on 16 vCPUs (Intel Xeon).", "Together these used 14 vCPU-minutes."]}}